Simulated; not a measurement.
{"material": "amorphous SiO₂/largely crystalline HfO₂ with an oxide layer of 50% Ca and 50% Ta", "family": "dipole layers between amorphous silica and largely crystalline hafnia", "design": {"dopant": "Ta", "codopant": "Ca", "share": 50}, "added_cations_1e14_per_cm2": {"Ca": 3.63, "Ta": 3.63}, "method": "Learned potentials made this structure. NEP89 quenched the two films, and PET-MAD relaxed them, and then, with every mass set to 25 u, melted the middle of the stack at 5000 K, held it at 3200 K for 4.5 ps, cooled it to 1400 K in 9 ps and then to 100 K, and relaxed it. r²SCAN at 500 eV (PAW, Γ point, dipole correction) then relaxed it for up to 12 steps, towards 0.12 eV/Å. Atoms tagged 0 stayed where the potentials put them, and those tagged 2 moved as one body. The undoped stacks' and crystalline oxides' values were calculated beforehand in the DFT code, with the same PAW files. A threshold shift is the vacuum step of a blank, which is the same stack with a layer of HfO₂, less this stack's.", "check_against_measurements": "This method missed its check: for six elements, differences between mean shifts were 0.32 V off, where 0.25 was allowed and predicting no change gives 0.44. That supports a large change's direction, and not its size. The other quantities are unchecked. No measured shift was compared for Ca.", "limits": "There is no silicon channel, gate metal or fixed charge, and the layer was put at the interface by hand. The potentials have no explicit long-range electrostatics. PET-MAD's energies favour large dipoles more than r²SCAN's do, so it probably exaggerates differences between layers. The slab's free faces can set its gap. The melt's height is fixed by an assumed volume for each oxide, which the added thickness mostly repeats.", "note": "This is one small glass. Its step scatters from glass to glass by 0.6 to 1.2 V, depending on the layer, so only the mean of many is a prediction. A state's shares are as the DFT code divides it among the atoms, and another division would give other shares.", "zero_of_the_shifts": "The blank only adds HfO₂ to HfO₂, which should shift nothing, yet its vacuum step lies 0.26 ± 0.05 V from that of the stack with no layer, for an unknown cause. So the zero of these shifts is unsure by about that much, and those from the blank were mostly more negative than the measured ones.", "threshold_shift_of_all_cells_V": {"mean": -0.554, "standard_error": 0.076, "cells": 128, "mean_from_the_stack_with_no_layer": -0.289}, "r2SCAN": {"vacuum_step_hafnia_less_silica_eV": -0.145, "slab_gap_eV": 3.7, "highest_filled_state_shares": {"O": 0.95, "Si": 0.0, "Hf": 0.05, "Ca": 0.0, "Ta": 0.0}, "lowest_empty_state_shares": {"O": 0.38, "Si": 0.01, "Hf": 0.01, "Ca": 0.07, "Ta": 0.53}, "threshold_shift_V": -0.862, "largest_force_left_eV_per_angstrom": 0.071, "dopants": {"Ca": {"effective_coordination_number": 4.29, "oxygen_bond_angstrom": 2.345, "share_of_its_oxygens_on_Si": 0.53, "share_of_its_oxygens_on_Hf": 0.27}, "Ta": {"effective_coordination_number": 4.15, "oxygen_bond_angstrom": 1.876, "share_of_its_oxygens_on_Si": 0.12, "share_of_its_oxygens_on_Hf": 0.56}}, "Si_O_Si_bridges": 45, "oxygens_on_one_Si": 6, "O_O_bonds": 0}, "structure_from_the_learned_potentials": {"cell_angstrom": [10.5, 10.5, 29.0], "elements": "O Si O Si O O O O O O Si O Si O O O O Si O Si O O O Si O O Si O O O O Si Si Si O O Si O Si O O O O O O O Si Si Si O Si O Si Si O Si O O O O Si O Si Si O O O O O O Si O O Hf O O Hf Hf Hf Hf O Hf O O Hf O Hf Hf Hf Hf O Hf O O O Hf O O Hf Hf O O O O O O O O O O O Hf Hf O O O O O Hf O Hf Hf O Hf Hf O O O Hf O O O O O O O Hf O O O O O O O O Ca O Ca O O Ca Ca O O O Ta O O O O O O O Ta Ta Ta", "tags": "0111001110100100101001000110011000001110001100011101000001111011111110112112122221121222211112211221122221221212112122212112111222211211111212111111111111111111111111", "positions_angstrom": [[3.092, 1.121, 7.477], [0.844, 9.294, 10.371], [5.314, 6.214, 9.616], [6.495, 9.485, 10.83], [2.183, 6.984, 5.686], [3.866, 6.94, 7.727], [1.656, 2.055, 9.648], [10.473, 10.314, 11.289], [2.785, 1.584, 12.298], [9.058, 6.115, 8.395], [4.07, 1.711, 13.409], [5.565, 9.463, 7.319], [1.804, 0.98, 8.443], [10.242, 8.256, 9.736], [3.583, 2.873, 5.663], [0.832, 9.074, 6.325], [8.983, 1.443, 9.967], [8.568, 6.41, 6.885], [1.76, 10.054, 9.264], [7.041, 9.083, 7.881], [3.903, 4.361, 7.96], [6.872, 1.247, 16.361], [1.005, 6.893, 7.998], [4.42, 4.039, 6.446], [9.868, 6.897, 5.996], [5.87, 8.127, 11.546], [5.362, 1.743, 10.777], [9.535, 0.22, 5.317], [8.294, 2.97, 7.946], [9.077, 1.679, 12.61], [4.425, 0.415, 14.274], [8.001, 0.454, 5.849], [0.483, 0.132, 6.051], [3.167, 1.306, 5.872], [6.786, 10.088, 5.111], [8.024, 4.979, 6.262], [1.679, 5.362, 11.03], [0.281, 5.689, 10.291], [7.832, 5.074, 11.533], [7.524, 7.674, 7.127], [7.779, 2.079, 5.671], [0.487, 0.898, 7.498], [7.026, 8.879, 9.441], [8.58, 4.873, 12.956], [7.997, 10.326, 7.378], [5.934, 3.531, 6.653], [3.774, 6.914, 6.082], [8.069, 2.689, 9.528], [2.555, 2.456, 10.938], [1.881, 8.478, 11.295], [7.532, 3.424, 6.594], [7.837, 6.536, 10.781], [3.947, 5.738, 8.833], [5.308, 9.598, 5.722], [4.627, 8.132, 5.371], [0.841, 7.464, 6.474], [4.285, 0.281, 5.305], [6.523, 2.324, 9.843], [5.337, 0.108, 10.619], [7.772, 10.162, 11.539], [9.086, 0.637, 11.388], [4.343, 5.45, 5.618], [10.35, 6.75, 9.138], [6.178, 6.616, 10.915], [8.39, 3.932, 10.533], [3.406, 7.951, 13.486], [1.723, 3.779, 11.484], [2.859, 5.641, 9.997], [6.194, 5.21, 11.817], [1.712, 0.873, 5.24], [2.069, 7.741, 12.739], [4.041, 2.552, 10.298], [3.716, 3.112, 21.882], [6.524, 8.309, 18.528], [2.96, 2.657, 18.021], [8.917, 8.358, 23.836], [1.4, 8.404, 18.568], [10.213, 3.107, 23.465], [2.302, 8.36, 22.364], [4.965, 3.108, 23.466], [6.437, 10.108, 22.074], [6.664, 1.351, 18.555], [5.5, 10.192, 18.297], [8.966, 6.606, 21.879], [9.309, 10.091, 19.765], [8.916, 1.36, 23.836], [10.213, 6.607, 23.464], [10.215, 10.106, 23.465], [7.55, 1.357, 22.361], [1.265, 5.107, 18.492], [2.599, 8.385, 20.231], [4.017, 3.075, 19.697], [5.152, 1.409, 20.017], [8.965, 10.106, 21.879], [3.668, 8.36, 23.84], [6.607, 4.972, 18.376], [7.242, 10.161, 14.253], [3.667, 4.864, 23.84], [2.301, 4.86, 22.365], [4.007, 6.564, 19.748], [5.399, 6.609, 18.173], [0.858, 4.858, 23.887], [3.667, 1.361, 23.839], [8.917, 4.859, 23.837], [1.188, 6.609, 22.076], [9.493, 9.504, 15.723], [8.967, 3.108, 21.878], [6.11, 8.357, 23.884], [10.39, 1.317, 20.024], [6.439, 3.107, 22.076], [0.46, 1.651, 16.466], [4.965, 10.107, 23.466], [1.398, 1.255, 18.53], [7.813, 8.419, 20.198], [6.109, 1.357, 23.887], [0.117, 6.752, 18.23], [1.188, 3.108, 22.077], [1.188, 10.11, 22.076], [7.552, 4.857, 22.361], [7.875, 1.41, 20.175], [2.3, 1.359, 22.365], [9.222, 6.697, 19.766], [10.384, 8.376, 20.08], [7.55, 8.358, 22.361], [4.034, 10.135, 19.781], [2.576, 4.764, 20.132], [8.021, 10.093, 18.133], [3.716, 10.109, 21.881], [4.964, 6.607, 23.465], [6.437, 6.607, 22.074], [3.717, 6.61, 21.88], [7.812, 4.751, 20.1], [6.509, 8.603, 16.393], [0.859, 8.358, 23.888], [8.456, 3.018, 18.001], [0.226, 10.06, 18.272], [9.368, 3.139, 19.868], [5.108, 4.823, 19.866], [0.454, 3.153, 18.547], [0.859, 1.357, 23.889], [2.65, 6.618, 18.292], [6.109, 4.856, 23.887], [7.887, 6.683, 18.277], [2.59, 1.35, 20.245], [6.849, 6.778, 14.197], [10.352, 3.361, 13.175], [3.96, 2.955, 14.386], [5.303, 8.685, 14.157], [2.738, 10.133, 18.24], [0.724, 8.19, 13.617], [4.306, 1.954, 16.303], [7.216, 1.875, 13.996], [5.091, 8.336, 19.981], [8.976, 3.416, 15.022], [7.024, 4.887, 16.295], [0.074, 8.064, 15.344], [10.35, 4.986, 20.008], [5.645, 3.072, 18.115], [5.46, 1.998, 12.39], [1.755, 6.139, 12.424], [0.623, 4.584, 16.537], [1.483, 8.217, 16.428], [9.46, 6.528, 15.411], [7.944, 5.545, 14.839], [9.955, 3.149, 16.668], [7.634, 10.007, 16.031]]}, "structure_after_r2SCAN": {"cell_angstrom": [10.5, 10.5, 29.0], "elements": "O Si O Si O O O O O O Si O Si O O O O Si O Si O O O Si O O Si O O O O Si Si Si O O Si O Si O O O O O O O Si Si Si O Si O Si Si O Si O O O O Si O Si Si O O O O O O Si O O Hf O O Hf Hf Hf Hf O Hf O O Hf O Hf Hf Hf Hf O Hf O O O Hf O O Hf Hf O O O O O O O O O O O Hf Hf O O O O O Hf O Hf Hf O Hf Hf O O O Hf O O O O O O O Hf O O O O O O O O Ca O Ca O O Ca Ca O O O Ta O O O O O O O Ta Ta Ta", "tags": "0111001110100100101001000110011000001110001100011101000001111011111110112112122221121222211112211221122221221212112122212112111222211211111212111111111111111111111111", "positions_angstrom": [[3.092, 1.121, 7.477], [0.866, 9.275, 10.372], [5.325, 6.192, 9.606], [6.52, 9.446, 10.832], [2.183, 6.984, 5.686], [3.866, 6.94, 7.727], [1.666, 2.053, 9.644], [10.503, 10.301, 11.287], [2.781, 1.534, 12.283], [9.058, 6.115, 8.395], [4.061, 1.619, 13.411], [5.565, 9.463, 7.319], [1.804, 0.98, 8.443], [10.254, 8.238, 9.749], [3.583, 2.873, 5.663], [0.832, 9.074, 6.325], [8.997, 1.414, 9.963], [8.568, 6.41, 6.885], [1.763, 10.045, 9.251], [7.041, 9.083, 7.881], [3.903, 4.361, 7.96], [6.87, 1.216, 16.343], [1.005, 6.893, 7.998], [4.42, 4.039, 6.446], [9.868, 6.897, 5.996], [5.9, 8.085, 11.533], [5.375, 1.694, 10.786], [9.535, 0.22, 5.317], [8.294, 2.97, 7.946], [9.087, 1.644, 12.613], [4.392, 0.302, 14.239], [8.001, 0.454, 5.849], [0.483, 0.132, 6.051], [3.167, 1.306, 5.872], [6.786, 10.088, 5.111], [8.024, 4.979, 6.262], [1.682, 5.336, 11.024], [0.289, 5.649, 10.265], [7.844, 5.031, 11.541], [7.524, 7.674, 7.127], [7.779, 2.079, 5.671], [0.487, 0.898, 7.498], [7.052, 8.863, 9.433], [8.604, 4.818, 12.949], [7.997, 10.326, 7.378], [5.934, 3.531, 6.653], [3.774, 6.914, 6.082], [8.076, 2.658, 9.529], [2.573, 2.426, 10.939], [1.913, 8.448, 11.27], [7.532, 3.424, 6.594], [7.854, 6.494, 10.786], [3.947, 5.738, 8.833], [5.308, 9.598, 5.722], [4.627, 8.132, 5.371], [0.841, 7.464, 6.474], [4.285, 0.281, 5.305], [6.536, 2.278, 9.847], [5.358, 0.063, 10.61], [7.802, 10.121, 11.533], [9.105, 0.608, 11.389], [4.343, 5.45, 5.618], [10.353, 6.737, 9.143], [6.196, 6.575, 10.913], [8.395, 3.904, 10.522], [3.472, 7.855, 13.411], [1.746, 3.755, 11.474], [2.86, 5.639, 9.991], [6.202, 5.16, 11.796], [1.712, 0.873, 5.24], [2.095, 7.711, 12.72], [4.057, 2.504, 10.294], [3.73, 3.075, 21.879], [6.532, 8.269, 18.527], [2.97, 2.604, 18.019], [8.931, 8.321, 23.834], [1.404, 8.37, 18.572], [10.228, 3.07, 23.462], [2.316, 8.322, 22.361], [4.98, 3.07, 23.463], [6.451, 10.07, 22.071], [6.669, 1.321, 18.556], [5.5, 10.158, 18.281], [8.98, 6.57, 21.876], [9.317, 10.057, 19.769], [8.93, 1.323, 23.833], [10.227, 6.57, 23.461], [10.229, 10.069, 23.462], [7.564, 1.32, 22.358], [1.272, 5.08, 18.487], [2.62, 8.352, 20.222], [4.027, 3.042, 19.696], [5.174, 1.377, 20.012], [8.98, 10.069, 21.876], [3.682, 8.323, 23.837], [6.613, 4.936, 18.385], [7.22, 10.122, 14.256], [3.681, 4.827, 23.838], [2.315, 4.824, 22.362], [4.017, 6.53, 19.747], [5.402, 6.573, 18.169], [0.872, 4.821, 23.884], [3.681, 1.324, 23.836], [8.931, 4.822, 23.834], [1.202, 6.572, 22.073], [9.5, 9.507, 15.68], [8.981, 3.071, 21.875], [6.124, 8.32, 23.882], [10.408, 1.282, 20.036], [6.453, 3.07, 22.073], [0.478, 1.611, 16.459], [4.979, 10.07, 23.463], [1.401, 1.216, 18.55], [7.83, 8.397, 20.182], [6.123, 1.32, 23.884], [0.118, 6.721, 18.221], [1.202, 3.071, 22.074], [1.202, 10.072, 22.074], [7.566, 4.82, 22.358], [7.892, 1.37, 20.165], [2.314, 1.322, 22.362], [9.238, 6.663, 19.766], [10.403, 8.343, 20.087], [7.564, 8.321, 22.358], [4.045, 10.099, 19.779], [2.597, 4.721, 20.114], [8.028, 10.065, 18.111], [3.73, 10.072, 21.878], [4.978, 6.57, 23.462], [6.451, 6.57, 22.071], [3.731, 6.573, 21.878], [7.828, 4.706, 20.091], [6.538, 8.547, 16.383], [0.873, 8.321, 23.886], [8.471, 2.972, 17.999], [0.224, 10.026, 18.274], [9.381, 3.106, 19.874], [5.13, 4.789, 19.867], [0.466, 3.117, 18.55], [0.873, 1.32, 23.886], [2.658, 6.586, 18.29], [6.123, 4.819, 23.884], [7.89, 6.644, 18.283], [2.61, 1.316, 20.239], [6.904, 6.737, 14.156], [10.388, 3.306, 13.207], [3.935, 2.851, 14.396], [5.326, 8.591, 14.209], [2.746, 10.1, 18.238], [0.783, 8.204, 13.603], [4.284, 1.845, 16.324], [7.224, 1.836, 14.024], [5.11, 8.303, 19.976], [9.015, 3.391, 15.024], [7.052, 4.87, 16.285], [0.094, 8.069, 15.323], [10.366, 4.954, 20.005], [5.648, 3.038, 18.099], [5.454, 1.93, 12.401], [1.73, 6.115, 12.412], [0.649, 4.546, 16.54], [1.481, 8.197, 16.43], [9.507, 6.507, 15.382], [7.988, 5.517, 14.842], [9.982, 3.106, 16.685], [7.643, 9.972, 16.033]]}, "run_times": ["melt and quench of 2 cells with the learned potential PET-MAD, 64 runs (166 atoms): 2,098 to 5,606 s each on 4 vCPUs (AMD EPYC, Intel Xeon).", "r²SCAN relaxation, 128 runs (166 atoms): 123 to 838 s each on 16 vCPUs (AMD EPYC, Intel Xeon).", "HSE06 single point, 4 runs (166 atoms): 647 to 908 s each on 16 vCPUs (AMD EPYC, Intel Xeon)."]}